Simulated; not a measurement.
{"formula": "CsSnSe3", "space_group": "P-1", "property": "point defect", "of": {"defect": "Se vacancy", "site": ["Se", "2i", 0.1851, 0.6228, 0.6148]}, "method": {"name": "r²SCAN+rVV10 supercell at one k-point, searched from several starting structures in PBEsol, corrected for its size, and set against HSE06's band edges", "program": "VASP 6.6.1, with our DFT code for the band edges and the permittivity, and pydefect 0.10.1 for the correction", "known_error": "Seven anion vacancies' levels were 0.6 eV from measured ones on average; formation energies were 0.5 eV off for Schottky and Frenkel pairs, nearly all in halides, and a like calculation of neutral oxygen vacancies was 0.8 eV off."}, "notes": ["Charges from +2 to −2 were calculated, in a supercell of 50 atoms whose images lie 12.0 Å apart. There, at one mean-value k-point, away from Γ, VASP relaxed 18 defect structures with PBEsol, and then, with r²SCAN+rVV10, the best at each charge that the defect held. A relaxation stops, often at its first step in the second functional, once it is predicted to gain under 4 meV more in the first or 8 meV in the second, and that gain is counted. One that runs out of steps may have up to 50 meV left. The size correction (after Kumagai and Oba) uses a static permittivity of 6.0 to 12.9 by axis. Of three sites it is on the one that is lowest at a charge of 0, by 0.14 and 0.22 eV in PBEsol. Its other charges were started only there, and on another site its levels may differ.", "The remaining notes are on the crystal's structure and ground state.", "The gap in r²SCAN+rVV10 is typically 20 to 30% too narrow, by our tests."], "caution": "Some of these results are doubtful; see the notes after them.", "values": {"host_band_gap_eV": 1.89, "stable_charges": [2, 0, -1, -2], "further_charges_may_be_stable": true, "transition_levels": [{"charges": "+2/0", "above_valence_band_eV": 0.69, "below_conduction_band_eV": 1.21}, {"charges": "0/-1", "above_valence_band_eV": 1.58, "below_conduction_band_eV": 0.31}, {"charges": "-1/-2", "above_valence_band_eV": 1.67, "below_conduction_band_eV": 0.22}], "formation_energy_with_fermi_level_at_valence_band_top_eV": {"+2": -0.52, "0": 0.85, "-1": 2.44, "-2": 4.11}, "formation_energy_with_fermi_level_in_mid_gap_eV": 0.85, "growth_for_these_energies": {"favours_the_defect": "most", "chemical_potentials_from_elements_at_0_K_eV": {"Se": -0.15}, "in_equilibrium_with": ["solid Cs₂Sn₂Se₅ (structure by analogy)"]}, "opposite_growth": {"chemical_potentials_from_elements_at_0_K_eV": {"Se": 0.0}, "in_equilibrium_with": ["elemental Se"], "adds_to_formation_energy_eV": 0.15}, "unpaired_electrons": {"+2": 0, "0": 0, "-1": 1, "-2": 0}, "capture_of_a_carrier": {"charge_before": -1, "captures": "hole", "zero_phonon_line_eV": 1.58, "relaxation_energy_eV": 0.53, "mean_phonon_energy_meV": 14, "huang_rhys_factor": 37.9, "classical_barrier_to_nonradiative_capture_eV": 0.52, "emission_peak_if_radiative_eV": 1.05, "emission_width_at_300_K_eV": 0.4}}, "structure": {"cell": {"a": 7.13, "b": 7.112, "c": 8.08, "alpha": 93.55, "beta": 115.83, "gamma": 109.27}, "sites": [["Cs", "2i", 0.231, 0.1892, 0.3693], ["Sn", "2i", 0.2236, 0.5143, 0.9271], ["Se", "2i", 0.1851, 0.6228, 0.6148], ["Se", "2i", 0.228, 0.6986, 0.2115], ["Se", "2i", 0.3358, 0.2091, 0.9476]], "relaxed_in": "r²SCAN+rVV10", "starting_structure": "a calculated one from the Materials Project"}, "ground_state": {"method": "r²SCAN+rVV10", "program": "our DFT code", "energy_above_hull_meV_per_atom": 0, "magnetic_order": "none"}, "notes_on_the_results": {"notes": ["From another starting structure this defect rearranged the whole cell, so a lower form exists, its energies are upper limits, and its levels may be wrong.", "Aligned by the mean electrostatic potential, HSE06's valence-band top lies 0.33 eV below r²SCAN+rVV10's, and its conduction-band bottom 0.23 eV above r²SCAN+rVV10's, whose gap is 1.33 eV with the supercell's settings. These values leave out spin–orbit coupling, which hardly changes the ground state's gap. Unless it is said below, a deep level stays put while those edges move, so its depth changes by that edge's shift.", "The level (+2/0) is where those two charges cross, but the charge +1 may be stable between them, since its electron might trap itself in so polar a crystal, and no distortion that would trap it was calculated. The charge of 0 may not be stable at all, since the state at a charge of +1 may lie lower.", "At a charge of 0, its nearest Se (at first 2.40 Å away) moves about 0.4 Å inwards, and its nearest Sn (at first 2.61 Å away) moves about 0.35 Å inwards, and one Se and one Sn have formed a bond of 2.81 Å. At a charge of −1, with one unpaired electron and 72% of the atoms' spin on one Sn and three Se, its nearest Se (at first 2.40 Å away) moves about 0.3 Å inwards, and its nearest Sn (at first 2.61 Å away) moves about 0.45 Å inwards, and one Se and one Sn have formed a bond of 3.10 Å. At a charge of +2, one Se atom nearby moves 1.7 Å, to lie between two empty sites, and then has 1 Se at 2.43 Å and 1 Sn at 2.57 Å. At a charge of −2, its nearest Se (at first 2.40 Å away) moves about 0.05 Å outwards, and its nearest Sn (at first 2.61 Å away) moves about 0.55 Å inwards.", "At a charge of −1 the defect can capture a hole from the valence-band top, which frees 1.58 eV. The atoms then move, by 9.8 amu^½ Å in mass-weighted distance, and give 0.53 eV to phonons, so the emission peaks at 1.05 eV. Of that relaxation, 0.11 eV is the correction for the cell's size, mostly for the ions' polarisation beyond it. The motion and its forces are only those within the cell. By the forces that set off that motion, the phonons' mean energy is 14 meV, and so the Huang–Rhys factor is 38. That makes the band 0.20 eV wide at half its height in the cold, and 0.40 eV at 300 K. The two states' parabolas cross 0.52 eV up, which is the classical barrier to capture without light. Any error in HSE06's gap passes into these energies. Stiff modes rule the phonons' mean energy, so the Huang–Rhys factor is a lower bound. The hole is taken from its band's edge, though by this method it first traps itself in this crystal, by 0.16 eV, which would lower the zero-phonon line by as much. In our tests in GaN, this method's emission peaks were 0.15 to 0.9 eV too low.", "That near the conduction-band bottom, and at so high a charge, (−1/−2) may not lie in the gap at all, given the error of the correction for the cell's size.", "These further numbers aren't settled. A state at a charge of +1 isn't counted, since a carrier might trap itself more deeply. If it is counted, then by r²SCAN+rVV10's own states, at +2, +1, 0, −1 and −2, the metastable (+2/+1) lies 0.79 eV below the conduction-band bottom.", "With the Fermi level less than 0.26 eV above the valence-band top its energy is below zero, so it would form until it had pushed the Fermi level back.", "The level (−1/−2) lies inside r²SCAN's own conduction band, and would leave the gap if it moved with that edge to HSE06's. The charge −1 is stable by only 0.04 eV, which is within this method's error, so it may not be stable at all. Only the nearest neighbours are listed, so longer bonds may be left out.", "The remark that a lower form exists rests on a run at a charge of +4, beyond the charges that were calculated here. So a further charge may be stable, but that doesn't show a lower form at any of these."]}, "run_times": {"this_property": ["Our DFT code, r²SCAN single point, 2 runs (10 atoms): 12 s (36 k-points) and 38 s (144 k-points) on 4 vCPUs (Intel Xeon 6975P-C).", "Our DFT code, r²SCAN single point with band energies, 4 runs (10 atoms): from 12 s (36 k-points, bands at 15 k-points) to 54 s (36 k-points, bands at 146 k-points) on 4 vCPUs (Intel Xeon), summing to 2.1 min.", "Our DFT code, HSE06 single point with band energies (10 atoms, 48 k-points, bands at 1 k-point): 1.9 min on 32 vCPUs (AMD EPYC).", "Our DFT code, r²SCAN DFPT Γ-point phonons, permittivity and Born charges with their ground state (10 atoms, 48 k-points, further k-points of its own for the field's response): 4.0 min on 4 vCPUs (AMD EPYC 9R45).", "pydefect, finite-size charge corrections, 17 runs: 2 to 3 s each on 4 vCPUs, summing to 36 s.", "Its runs, timed or not, include those on the perfect crystal, and any on an element, but not those behind its hull of competing phases."]}}